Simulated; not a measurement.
{"formula": "Rb2ZrF6", "space_group": "Cmcm", "property": "band gap", "method": {"name": "HSE06, without phonons or spin–orbit coupling, but for the values that name the coupling", "program": "dft"}, "values": {"band_gap_eV": 8.16, "gap_type": "direct", "valence_top_at": "Γ", "conduction_bottom_at": "Γ", "least_direct_gap_eV": 8.16, "band_gap_with_spin_orbit_eV": 8.15}, "structure": {"cell": {"a": 6.787, "b": 11.958, "c": 7.006}, "sites": [["Rb", "8f", 0, 0.1556, 0.0007], ["Zr", "4c", 0, 0.451, 0.25], ["F", "8f", 0, 0.4042, 0.5452], ["F", "8g", 0.1833, 0.3097, 0.25], ["F", "8g", 0.2164, 0.0092, 0.25]], "relaxed_in": "r²SCAN", "starting_structure": "a guess, made by putting other elements into another crystal's structure, and relaxing or resizing it with learned potentials"}, "ground_state": {"method": "r²SCAN", "program": "dft", "energy_above_hull_meV_per_atom": 0, "band_gap_eV": 6.59, "magnetic_order": "none"}, "notes_on_the_results": {"notes": ["The gap with spin–orbit coupling is HSE06's, less the 0.01 eV that the coupling takes from the gap in r²SCAN on this structure."], "on_the_method": {"known_error": "In our tests on 19 halides to which it gave over 6 eV, HSE06 was 2 eV narrower than the measured gap on average."}}, "run_times": {"this_property": ["HSE06 single point with band energies (18 atoms, 3×3×3 k-mesh, bands at 7 k-points): 22 s on 16 vCPUs (Intel Xeon).", "r²SCAN+SOC single point with band energies (18 atoms, 36 k-points, with a search for the band edges over many further k-points): 33 s on 16 vCPUs (Intel Xeon).", "Together these used 15 vCPU-minutes.", "Of these, the runs added for a study of the band edges with spin–orbit coupling (methods run: r²SCAN+SOC) used 8.8 vCPU-minutes.", "A calculation may also rest on runs that weren't added for it."]}}